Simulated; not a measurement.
{"formula": "Li4P2S6", "space_group": "P-3m1", "property": "relaxed structure and formation energy", "method": {"name": "r²SCAN", "program": "dft", "known_error": "On compounds other than oxides and halides in our tests, it missed measured formation enthalpies by 0.06 eV per atom and volumes by 1.6% on average. Its competing phases and elements may have used any of our builds. Put on one zero, their energies agreed within 0.13 meV per atom in nine of ten, but about one magnetic run in fifty ended in another state."}, "notes": ["The hull is built from a list of measured and predicted phases of these elements, in the same method. Most of those were relaxed by a learned potential and then loosely by DFT, which in a few left the potential's cell as it was.", "A label such as Li1 counts that element's sites, in the structure's order.", "The formation energy is relative to bcc Li, black P (measured enthalpies usually start from red P or else from white P, which lies higher) and orthorhombic S₈.", "The gap in r²SCAN is typically 20 to 30% too narrow, by our tests."], "values": {"formation_energy_eV_per_atom": -1.025, "energy_above_hull_meV_per_atom": 0, "cohesive_energy_eV_per_atom": 3.59, "band_gap_eV": 3.06, "gap_is_direct": false, "least_direct_gap_eV": 3.09, "density_g_per_cm3": 2.21, "volume_Å3_per_atom": 17.66, "magnetic_order": "none", "dimensions_of_bonding": 3, "is_polar": false, "nearest_neighbours_Å": {"P–S": 2.03, "Li–S": 2.59}, "neighbours": {"Li1 and Li2": "6 S at 2.59 to 2.68 Å [LiS₆ octahedron, angles 84 to 97°]", "P1, P2 and P3": "3 S at 2.03 Å and 1 P at 2.24 to 2.26 Å", "S1, S2 and S3": "1 P at 2.03 Å and 4 Li at 2.59 to 2.68 Å"}, "shortest_distances_of_other_pairs_Å": {"Li–Li": 3.3}, "lowest_mixture_of_other_formulas": [{"formula": "Li3PS4", "space_group": "Pmn2_1", "share_of_atoms": 0.889, "formation_energy_eV_per_atom": -1.08, "structure_is_from": "OQMD"}, {"formula": "PS", "space_group": "P2_1/c", "share_of_atoms": 0.111, "formation_energy_eV_per_atom": -0.194, "structure_is_by_analogy": true}], "energy_above_that_mixture_meV_per_atom": -44}, "measured": ["The calculation began from the structure of COD 3000203 (doi:10.1039/c8dt02619j).", "Measured on Li4P2S6 (trigonal P321): band gap 3.74 eV (powder, diffuse reflectance spectroscopy).", "Measured on Li2PS3 (P321): volume 17.53 Å³/atom (298 K, diffraction)."], "structure": {"cell": {"a": 10.54, "c": 6.609}, "sites": [["Li", "6g", 0.3332, 0, 0], ["Li", "6h", 0.3334, 0, 0.5], ["P", "2c", 0, 0, 0.1697], ["P", "2d", "1/3", "2/3", 0.3238], ["P", "2d", "1/3", "2/3", 0.6652], ["S", "6i", 0.1082, 0.8918, 0.2412], ["S", "6i", 0.2253, 0.7747, 0.739], ["S", "6i", 0.4416, 0.5584, 0.2532]], "relaxed_in": "r²SCAN", "before_relaxation": {"source": "a measured one from the Crystallography Open Database", "space_group": "P321", "cell": {"a": 10.515, "c": 6.591}, "sites": [["Li", "3e", 0.317, 0, 0], ["Li", "3e", 0.625, 0, 0], ["Li", "3f", 0.329, 0, 0.5], ["Li", "3f", 0.631, 0, 0.5], ["P", "2c", 0, 0, 0.17], ["P", "2d", "1/3", "2/3", 0.3352], ["P", "2d", "1/3", "2/3", 0.6629], ["S", "6g", 0.108, 0.2165, 0.241], ["S", "6g", 0.122, 0.561, 0.25], ["S", "6g", 0.2255, 0.774, 0.7454]]}}, "notes_on_the_results": {"notes": ["DFT reaches this structure both by itself and after a learned potential has taken the relaxation's first steps. No distortion of lower symmetry was looked for, except any that an order of spins or orbitals brings, so the crystal may be unstable against one.", "The crystal's relaxation began in space group P321 with 36 atoms in the primitive cell, and ended within 0.03 Å of the higher symmetry of space group P-3m1.", "Through its 6 S, each Li shares faces with 2 Li, edges with 3 Li, and corners with 6 Li (Li–S–Li 132°) and 6 P. Through its 3 S, each P shares corners with 12 Li.", "The PS in the mixture lies 30 meV per atom below a measured form, which is in space group C2/c (COD 2106562).", "Learned potentials relaxed some other structures of this formula and put them higher, and DFT didn't calculate them, so one may still be lower. The nearest are in space groups C2/m, P6_3/mcm and Pnma, and are estimated to lie about 15, 145 and 145 meV per atom higher.", "The relaxed crystal is itself among the listed phases, and the Materials Project or the COD lists a sample in that entry's space group, which needn't be the relaxed crystal's.", "No moments survive from a start with parallel spins.", "The band gap is indirect, from Γ to a point near k = (0, 0, 0.29). At their nearest, the two edges' k-points lie 0.27 Å⁻¹ apart. The least direct gap lies at a point near k = (0, 0, 0.05). Here k is in the reciprocal axes of the conventional cell."]}, "run_times": {"relaxation_and_ground_state": ["The learned potential PET-MAD, first guess at the structure, which DFT may not use (36 atoms): 19 s on 4 vCPUs (Intel Xeon).", "r²SCAN single point, 2 runs (36 atoms, 18 k-points, spin-polarised): 34 to 35 s each on 4 vCPUs (AMD EPYC).", "r²SCAN single point (36 atoms, 72 k-points): 9 s on 16 vCPUs (AMD EPYC).", "r²SCAN relaxation, 2 runs (36 atoms): 9 s (9 k-points, 6 steps) and 17 s (18 k-points, 7 steps) on 16 vCPUs (AMD EPYC).", "r²SCAN single point with band energies, 3 runs (36 atoms, 18 k-points): from 8 s (bands at 9 k-points) to 12 s (bands at 38 k-points) on 16 vCPUs (AMD EPYC), summing to 29 s.", "Together these used 23 vCPU-minutes."]}}